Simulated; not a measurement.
{"material": "amorphous TiO₂", "defect": "interstitial Co", "method": "These results are calculated by density functional theory, in the hybrid HSE06 unless a key names another functional. The film is modelled by 6 periodic cells, with no surface, which were chosen from 8 for a low energy and a wide gap. First the learned potential PET-MAD-S 1.6 quenched them from the melt at about 50 K/ps, with springs to keep hot anions from pairing. r²SCAN then aged each by keeping whichever of over 100 local disturbances lowered it, and r²SCAN+rVV10 relaxed it to zero stress. Plain r²SCAN then relaxed its atoms once more. Each site is a random hollow of a cell. The film only relaxes about the defect, and isn't melted or annealed with it, so an impurity that was there during growth may be bonded otherwise. The search can move the defect by a bond or more, and to another place at each charge. Our plane-wave PAW DFT code relaxed each charge at fixed volume and spin, first in r²SCAN (500 eV) from distorted starts and from the neighbouring charges' structures, and then in HSE06 (450 eV) from the best of those, and at some sites also from the bond that two holes make in the cell with nothing added, at Γ. Spin–orbit coupling and zero-point motion are left out. Charged cells have Kumagai and Oba's correction, and vertical levels that of Gake et al., both in our own code, with the film's dielectric constants from perturbation theory in r²SCAN, at Γ in one to three of its cells. A carrier that is trapped away from the defect gets a point charge of its own, even in a neutral cell. Where such a neutral has one pair and no spin, the defect's point charge is shifted by the dipole of the ions' moves. With a distant carrier the correction is rough, and can be off by more than the error stated below.", "known_error": "In our tests, mostly on vacancies, H and main-group guests in oxides and nitrides, a site's thermodynamic level in HSE06 moved by 0.05 eV in VASP at the same structures (root mean square), by 0.2 in a cell four times as large, and by 0.2 with 60% more starts, which moved a mean of six sites by 0.1. Most hardly moved, and a few by 1 eV or more. Those starts moved HSE06's vertical levels by 0.4 eV, and formation energies in both HSE06 and r²SCAN by 0.2, apart from two sites in Si₃N₄. Where we compared them, HSE06's gaps of such cells lay from about 1.5 eV under measured ones (SiO₂ and AlN) to about 1 over (Nb₂O₅), so whether a level near an edge is in a real film's gap isn't settled.", "check_against_measurements": "In HSE06, eleven vertical levels in amorphous oxides were 0.9 eV from measured absorption, photoemission and detrapping energies (root mean square), which misses our bar of 0.6, though an absorption also has the attraction that these leave out. The error in a change was 1.2 eV, against 2.1 for predicting none. HSE06's thermodynamic levels in two silicate glasses failed against redox potentials in melts: under 80% of pairs were in order, and changes were worse than predicting none. A melt compensates each charge and these cells don't, and the errors follow the defect's charge, by about 1 eV for each unit.", "definitions": "A level is the Fermi level at which two relaxed charges are equal in energy, whatever barrier lies between them. A vertical level keeps the atoms of its first charge, and has no attraction between electron and hole. Each method's edges are its own highest filled and lowest empty levels of the same cell with nothing added. They can be tail states, and they and the film's own traps can lie on the miscoordinated atoms that a fast quench leaves. U is the level at which a charge gains an electron less that at which it loses one. It is given only at sites where every carrier is on or beside the defect, and the spin on the Co changes in both steps with no bond between anions made or broken, so its mean needn't be the difference of the mean levels. A carrier counts as spread if under about half of it lies in a sphere of 15 atoms' volume. So small a cell can't hold a shallow, hydrogen-like state. A state with no unpaired electron is spin-restricted. Each method has its own state of each charge, which is the lowest that it found before any correction, except that one with a spread carrier has to be 0.7 eV lower to count, and one with a carrier trapped elsewhere 0.5 eV. Charges that weren't tried can be lower, as the film itself can trap further carriers. A bond is any contact within 0.45 Å of the covalent radii's sum that no third atom bridges at over 80°. But two cations, or two anions, that have two N or O neighbours in common count as bonded only if they share a filled orbital near the gap. Formation energies have the Fermi level at the method's own valence edge, and exchange atoms with fcc Co. They leave out what the glass itself gained, where undoing the defect shows a gain. If the Co held all the change, its formal valence would be the charge. An atom's spin or share is that in its Voronoi cell. Where a state lists contacts between the film's cations, two that have an N or O neighbour in common appear only if they share a filled orbital near the gap. A real bond can be missing from that list.", "charges_tried": ["+4", "+3", "+2", "+1", "0"], "site": "5 of 6", "place_angstrom": [1.14, 4.43, 9.71], "the_host_cells_atoms_by_number_of_bonds_in_r2scan": {"O": {"2": 16, "3": 49, "4": 7}, "Ti": {"5": 12, "6": 21, "7": 3}}, "structure_before_relaxing_made_from_the_r2scan_host": {"lattice_angstrom": [[10.598, 0.088, -0.123], [0.089, 10.547, -0.091], [-0.128, -0.089, 11.126]], "positions_angstrom": {"O1": [3.13, 9.48, 5.54], "O2": [3.75, 8.34, 9.42], "O3": [0.63, 1.91, 8.08], "O4": [7.34, 2.26, 3.4], "O5": [7.53, 2.37, 9.15], "O6": [6.27, 10.16, 5.37], "O7": [8.81, 9.53, 0.02], "O8": [8.12, 7.13, 4.63], "O9": [8.92, 0.26, 5.01], "O10": [9.63, 1.46, 10.42], "O11": [5.44, 4.07, 9.72], "O12": [1.95, 5.38, 2.14], "O13": [6.67, 7.08, 6.96], "O14": [5.39, 8.2, 3.67], "O15": [3.64, 4.04, 0.66], "O16": [0.79, 0.66, 3.8], "O17": [9.02, 5.43, 6.49], "O18": [6.1, 1.52, 6.97], "O19": [10.34, 7.64, 5.94], "O20": [7.91, 5.31, 10.35], "O21": [2.17, 3.1, 3.22], "O22": [5.11, 6.12, 11.08], "O23": [2.23, 6.89, 5.01], "O24": [5.13, 3.42, 3.04], "O25": [3.52, 4.98, 4.67], "O26": [7.21, 5.79, 2.03], "O27": [8.35, 9.03, 6.47], "O28": [0.64, 10.0, 6.58], "O29": [6.01, 10.56, 2.42], "O30": [3.5, 0.93, 7.66], "O31": [9.66, 4.08, 8.82], "O32": [0.9, 4.98, 6.38], "O33": [2.56, 6.31, 10.87], "O34": [4.18, 6.16, 2.51], "O35": [1.37, 2.35, 0.89], "O36": [4.38, 1.67, 1.07], "O37": [5.25, 1.43, 9.38], "O38": [9.12, 7.21, 8.45], "O39": [0.69, 5.95, 9.11], "O40": [3.6, 5.98, 8.48], "O41": [7.16, 1.04, 0.64], "O42": [3.0, 0.09, 2.86], "O43": [9.89, 7.13, 0.0], "O44": [0.43, 8.78, 4.14], "O45": [6.05, 5.76, 4.3], "O46": [0.76, 10.27, 1.14], "O47": [2.78, 3.23, 9.5], "O48": [1.81, 7.35, 7.38], "O49": [5.58, 9.85, 10.35], "O50": [8.08, 4.43, 4.51], "O51": [7.53, 10.13, 8.44], "O52": [6.28, 7.63, 9.26], "O53": [3.29, 3.84, 7.0], "O54": [4.33, 6.8, 6.23], "O55": [10.52, 4.6, 0.42], "O56": [8.95, 1.49, 7.19], "O57": [2.75, 0.55, 10.2], "O58": [6.61, 8.27, 1.22], "O59": [4.0, 8.55, 0.94], "O60": [9.91, 2.73, 2.27], "O61": [2.97, 8.24, 3.13], "O62": [1.12, 8.0, 1.58], "O63": [0.93, 8.61, 9.83], "O64": [8.27, 8.79, 3.0], "O65": [1.73, 1.91, 5.9], "O66": [6.5, 4.29, 7.0], "O67": [9.08, 0.44, 2.24], "O68": [4.9, 9.3, 7.54], "O69": [9.97, 2.68, 5.0], "O70": [6.81, 3.5, 1.24], "O71": [4.1, 1.34, 4.84], "O72": [-0.13, 4.94, 3.57], "Ti73": [7.53, 0.26, 6.55], "Ti74": [-0.62, 4.42, 5.19], "Ti75": [2.81, 5.58, 6.51], "Ti76": [0.62, 4.04, 2.14], "Ti77": [2.39, 1.54, 4.17], "Ti78": [2.83, 2.16, 11.14], "Ti79": [10.36, 1.41, 0.96], "Ti80": [6.63, 4.93, 0.08], "Ti81": [4.56, 0.14, 6.1], "Ti82": [7.0, 7.32, 3.13], "Ti83": [5.91, 1.85, 1.92], "Ti84": [4.88, 7.5, 7.9], "Ti85": [9.0, 1.65, 3.63], "Ti86": [9.2, 8.66, 4.8], "Ti87": [9.77, 5.48, 10.18], "Ti88": [9.52, 2.36, 8.8], "Ti89": [4.16, 10.36, 9.14], "Ti90": [2.43, 2.4, 7.66], "Ti91": [1.58, 8.54, 5.8], "Ti92": [3.72, 4.79, 10.17], "Ti93": [6.8, 0.66, 9.95], "Ti94": [6.84, 4.29, 3.14], "Ti95": [7.78, 9.87, 1.47], "Ti96": [1.46, 9.57, 2.8], "Ti97": [2.67, 6.98, 1.54], "Ti98": [10.57, 8.75, 0.02], "Ti99": [10.46, 6.39, 7.28], "Ti100": [7.19, 5.58, 5.88], "Ti101": [4.5, 9.42, 2.48], "Ti102": [0.01, 1.09, 6.36], "Ti103": [2.07, 7.3, 9.3], "Ti104": [7.72, 8.19, 8.07], "Ti105": [3.97, 6.92, 4.31], "Ti106": [6.11, 2.94, 8.19], "Ti107": [3.55, 4.41, 2.94], "Ti108": [5.35, 7.99, 10.91], "Co109": [1.14, 4.43, 9.71]}}, "gap_in_hse06_ev": 4.22, "gap_in_r2scan_ev": 2.98, "levels": [{"charges": "+4/+3", "above_valence_edge_in_hse06_ev": 2.18, "below_conduction_edge_in_hse06_ev": 2.04, "above_valence_edge_in_r2scan_ev": 0.89, "notes_on_hse06": ["Here a carrier lies mainly on the film's atoms beyond the defect's first neighbours at charge +4, in a trap that the film has anyway or that the defect made."]}, {"charges": "+3/+2", "above_valence_edge_in_hse06_ev": 1.35, "below_conduction_edge_in_hse06_ev": 2.86, "above_valence_edge_in_r2scan_ev": 0.94}, {"charges": "+2/+1", "above_valence_edge_in_hse06_ev": 3.46, "below_conduction_edge_in_hse06_ev": 0.76, "above_valence_edge_in_r2scan_ev": 2.31}, {"charges": "+1/0", "above_valence_edge_in_hse06_ev": 3.52, "below_conduction_edge_in_hse06_ev": 0.7, "above_valence_edge_in_r2scan_ev": 2.85, "notes_on_hse06": ["Here a carrier lies mainly on the film's atoms beyond the defect's first neighbours at charge 0, in a trap that the film has anyway or that the defect made."]}, {"charges": "+4/+2", "above_valence_edge_in_hse06_ev": 1.76, "below_conduction_edge_in_hse06_ev": 2.45, "above_valence_edge_in_r2scan_ev": 0.92, "notes_on_hse06": ["Here a carrier lies mainly on the film's atoms beyond the defect's first neighbours at charge +4, in a trap that the film has anyway or that the defect made."]}], "vertical_levels": [{"from_charge": "+3", "to_charge": "+2", "above_valence_edge_in_hse06_ev": 2.39, "below_conduction_edge_in_hse06_ev": 1.82}, {"from_charge": "+2", "to_charge": "+3", "above_valence_edge_in_hse06_ev": 0.21, "below_conduction_edge_in_hse06_ev": 4.0}, {"from_charge": "+1", "to_charge": "+2", "above_valence_edge_in_hse06_ev": 2.54, "below_conduction_edge_in_hse06_ev": 1.68}], "u_by_charge_in_hse06_ev": {"+2": 2.11}, "states_in_hse06": [{"charge": "+4", "unpaired_electrons": 3, "carriers": "some trapped elsewhere in the film", "lowest_of_the_charges_tried_at_fermi_levels": "below 1.76 eV", "formation_energy_in_r2scan_ev": -5.42, "correction_included_in_hse06_ev": 1.22, "bonds_of_the_added_Co": "O at 1.96, O at 1.99, O at 1.99, O at 2.16, O at 2.33 Å", "new_bonds_between_anions": ["O23–O25 at 1.42 Å"], "atoms_with_most_spin": [{"atom": "Co109", "spin": 2.71}], "trapped_pairs": [{"what": "two holes, in a new bond", "mainly_on": [{"atom": "O23", "from_the_added_atom_angstrom": 6.2, "bonds": "O at 1.42, Ti at 1.99, Ti at 2.07 Å"}, {"atom": "O25", "from_the_added_atom_angstrom": 6.1, "bonds": "O at 1.42, Ti at 1.99, Ti at 2.06, Ti at 2.43 Å"}]}], "other_minima": [{"uncorrected_energy_over_this_in_hse06_ev": 1.63, "unpaired_electrons": 5, "carriers": "on or beside the defect"}, {"uncorrected_energy_over_this_in_hse06_ev": 1.72, "unpaired_electrons": 3, "carriers": "on or beside the defect"}, {"uncorrected_energy_over_this_in_hse06_ev": 1.77, "unpaired_electrons": 1, "carriers": "on or beside the defect"}], "unpaired_electrons_tried_in_either_method": [1, 3, 5], "starts": {"HSE06": 5, "r²SCAN": 28}, "largest_force_ev_per_angstrom": 0.026, "relaxed_positions_of_atoms_that_moved_over_0.15_angstrom": {"O7": [8.94, 9.6, 0.05], "O14": [5.54, 8.14, 3.6], "O23": [2.42, 6.21, 4.68], "O25": [3.27, 5.07, 4.72], "O31": [9.76, 4.0, 9.1], "O35": [1.38, 2.4, 0.58], "O43": [9.85, 7.24, 0.18], "O44": [0.54, 8.76, 4.27], "O55": [10.55, 4.78, 0.4], "O58": [6.77, 8.25, 1.11], "O61": [3.1, 8.17, 3.23], "Ti76": [0.52, 4.21, 2.2], "Ti78": [2.94, 2.04, 11.06], "Ti82": [7.15, 7.33, 3.08], "Ti87": [9.6, 5.82, 10.18], "Ti91": [1.5, 8.73, 5.98], "Ti92": [3.86, 4.92, 10.08], "Ti98": [10.67, 8.83, 0.1], "Ti105": [4.27, 6.82, 4.27], "Ti107": [3.55, 4.26, 2.44], "Co109": [0.89, 3.82, 10.2]}}, {"charge": "+3", "unpaired_electrons": 4, "carriers": "on or beside the defect", "formation_energy_in_r2scan_ev": -4.53, "correction_included_in_hse06_ev": 0.99, "bonds_of_the_added_Co": "O at 1.81, O at 1.83, O at 1.91, O at 1.99 Å", "atoms_with_most_spin": [{"atom": "Co109", "spin": 3.12}, {"atom": "O55", "spin": 0.28, "from_the_added_atom_angstrom": 1.8, "bonds": "Co at 1.81, Ti at 1.92, Ti at 2.07 Å"}, {"atom": "O47", "spin": 0.18, "from_the_added_atom_angstrom": 1.8, "bonds": "Co at 1.83, Ti at 2.08, Ti at 2.17, Ti at 2.23 Å"}, {"atom": "O31", "spin": 0.16, "from_the_added_atom_angstrom": 1.9, "bonds": "Ti at 1.77, Co at 1.91, Ti at 2.24 Å"}], "other_minima": [{"uncorrected_energy_over_this_in_hse06_ev": 0.29, "unpaired_electrons": 2}, {"uncorrected_energy_over_this_in_hse06_ev": 0.45, "unpaired_electrons": 0}, {"uncorrected_energy_over_this_in_hse06_ev": 1.49, "unpaired_electrons": 4, "carriers": "some trapped elsewhere in the film"}], "unpaired_electrons_tried_in_either_method": [0, 2, 4], "starts": {"HSE06": 6, "r²SCAN": 23}, "largest_force_ev_per_angstrom": 0.015, "relaxed_positions_of_atoms_that_moved_over_0.15_angstrom": {"O31": [9.83, 3.95, 9.06], "O35": [1.32, 2.43, 0.7], "O43": [9.72, 7.2, 0.2], "O47": [2.49, 3.33, 9.48], "O55": [10.72, 4.8, 0.27], "Ti87": [9.52, 5.91, 10.1], "Ti92": [3.89, 4.94, 10.16], "Co109": [0.92, 4.07, 10.06]}}, {"charge": "+2", "unpaired_electrons": 3, "carriers": "on or beside the defect", "lowest_of_the_charges_tried_at_fermi_levels": "above 1.76 eV and below 3.46 eV", "formation_energy_in_r2scan_ev": -3.59, "correction_included_in_hse06_ev": 0.58, "bonds_of_the_added_Co": "O at 1.96, O at 1.98, O at 1.98, O at 2.19, O at 2.28 Å", "atoms_with_most_spin": [{"atom": "Co109", "spin": 2.7}], "unpaired_electrons_tried_in_either_method": [1, 3], "starts": {"HSE06": 1, "r²SCAN": 14}, "largest_force_ev_per_angstrom": 0.016, "relaxed_positions_of_atoms_that_moved_over_0.15_angstrom": {"O31": [9.77, 3.96, 9.07], "O35": [1.34, 2.44, 0.63], "O43": [9.78, 7.22, 0.15], "O55": [10.59, 4.8, 0.38], "Ti87": [9.6, 5.81, 10.15], "Co109": [0.89, 3.83, 10.17]}}, {"charge": "+1", "unpaired_electrons": 2, "carriers": "on or beside the defect", "lowest_of_the_charges_tried_at_fermi_levels": "above 3.46 eV and below 3.52 eV", "formation_energy_in_r2scan_ev": -1.28, "correction_included_in_hse06_ev": 0.25, "bonds_of_the_added_Co": "O at 1.99, O at 2.06, O at 2.11, O at 2.12, Ti at 2.45 Å", "atoms_with_most_spin": [{"atom": "Co109", "spin": 2.12}, {"atom": "Ti87", "spin": -0.18, "from_the_added_atom_angstrom": 2.5, "bonds": "O at 1.78, O at 1.85, O at 1.92, O at 2.03, O at 2.05, O at 2.23, Co at 2.45 Å"}], "other_minima": [{"uncorrected_energy_over_this_in_hse06_ev": 0.0, "unpaired_electrons": 4, "carriers": "some trapped elsewhere in the film"}], "unpaired_electrons_tried_in_either_method": [0, 2, 4], "starts": {"HSE06": 2, "r²SCAN": 12}, "largest_force_ev_per_angstrom": 0.034, "relaxed_positions_of_atoms_that_moved_over_0.15_angstrom": {"O31": [9.78, 3.99, 9.03], "O35": [1.34, 2.42, 0.74], "O55": [10.46, 4.75, 0.46], "Ti87": [9.63, 5.71, 10.14], "Co109": [0.99, 4.15, 10.23]}}, {"charge": "0", "unpaired_electrons": 1, "carriers": "some trapped elsewhere in the film", "lowest_of_the_charges_tried_at_fermi_levels": "above 3.52 eV", "formation_energy_in_r2scan_ev": 1.57, "correction_included_in_hse06_ev": 0.01, "bonds_of_the_added_Co": "O at 1.97, O at 2.00, O at 2.01, O at 2.04 Å", "atoms_with_most_spin": [{"atom": "Co109", "spin": 2.3}, {"atom": "Ti92", "spin": -0.76, "from_the_added_atom_angstrom": 2.9, "bonds": "O at 1.87, O at 1.99, O at 2.05, O at 2.09, O at 2.10, O at 2.17 Å"}, {"atom": "Ti87", "spin": -0.4, "from_the_added_atom_angstrom": 2.4, "bonds": "O at 1.81, O at 1.85, O at 1.98, O at 2.06, O at 2.06, O at 2.18 Å"}], "other_minima": [{"uncorrected_energy_over_this_in_hse06_ev": 0.04, "unpaired_electrons": 3}, {"uncorrected_energy_over_this_in_hse06_ev": 0.07, "unpaired_electrons": 3}], "unpaired_electrons_tried_in_either_method": [1, 3], "starts": {"HSE06": 4, "r²SCAN": 13}, "largest_force_ev_per_angstrom": 0.023, "relaxed_positions_of_atoms_that_moved_over_0.15_angstrom": {"O11": [5.42, 3.96, 9.59], "O31": [9.72, 4.0, 8.96], "O43": [9.8, 7.2, 0.1], "O47": [2.56, 3.17, 9.52], "Ti80": [6.5, 4.81, -0.08], "Ti87": [9.58, 5.72, 10.09], "Co109": [0.92, 4.15, 10.01]}}]}